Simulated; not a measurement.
{"material": "amorphous Ti₀.₆Be₀.₄O₁.₆ on GaN", "family": "amorphous insulators on GaN and silicon carbide", "design": {"channel": "GaN", "host": "Ti", "guest": "Be", "share": 0.4, "nitrogen": 0}, "what": "one periodic stack of amorphous Ti₀.₆Be₀.₄O₁.₆ and GaN(0001), with two interfaces", "formula": "Be18Ga120Ti27H18N120O81", "method": "Quenched from the melt with the learned potential PET-MAD, and partly relaxed in r²SCAN with the channel's inner planes held. The barriers use this stack's line-up, HSE06 edges for the channel, and dielectric-dependent PBE0 edges for the vibrating glass. The channel is two mirrored halves, whose backs are capped with hydrogen and face each other across a gap.", "check_against_measurements": {"summary": "Barriers for holes were compared with 18 photoemission values from three groups, mostly of simple oxides on GaN. A change of insulator within one group's values was 0.63 eV off, against 1.03 eV for predicting no change, but among the metal oxides alone it was hardly better than predicting no change. Barriers for electrons failed the same check (1.6 eV off, no better than no change), and oxynitrides, the interface's own dipole and the other properties are unchecked.", "properties": {"barrier for holes": {"bar": "missed, with an error in a change of 0.63 eV, where 0.5 was allowed and predicting no change gives 1.03", "least_change_taken_as_resolved": "0.65 eV"}}, "failed": {"barrier for electrons": "an error in a change of 1.63 eV, against a bar of 0.50 and 1.60 for predicting no change"}}, "known_limit": "Against 12 measured cases on GaN and SiC, ten of this method's conduction edges were within about 0.8 eV, as often high as low. MgO's was about 3 eV too low, and that of an oxide of Al and Ti 1.5 eV too high. So a change in the barrier for electrons between insulators was no better than predicting none.", "caveats": ["By our own rule, a cell is partly crystallised if its cations' strongest Bragg peak is over half a perfect crystal's. Glassy ones have 0.15 to 0.4 of it, and some lie between.", "The hybrid's gaps of these glasses can miss those of real films by about 2 eV either way. Silica's is 9.9 eV against a measured 8.9 (Afanas'ev and Stesmans, 2000), and MgO's barriers on GaN are 2.3 eV for holes and 0.1 for electrons, against a measured 1.2 and 2.8 (Supardan and colleagues, 2019)."], "against_photoemission": "This very pair wasn't compared. In the check's TiO₂ on GaN, the insulator's conduction edge over the channel's valence edge is 0.53 eV above one group's measured value, and the barrier for holes is 0.34 eV above one group's measured value. This design may miss by another amount.", "quench_ps": 13.8, "partly_crystallised": false, "strongest_bragg_peak_of_the_cations": 0.251, "barriers_ev": {"electrons": 1.279, "holes": 0.619}, "r2scan_gap_at_one_k_point_ev": 2.343, "largest_force_left_ev_angstrom": 0.049, "structure_from_learned_potential": {"lattice_angstrom": [[9.567, 5.524, 0.0], [-9.567, 5.524, 0.0], [0.0, 0.0, 45.528]], "sites_fractional": [["Ga", 0.9999, 0.4996, 0.6174], ["Ga", 0.1659, 0.8351, 0.6168], ["Ga", 0.9941, 0.9926, 0.6192], ["Ga", 0.1636, 0.3337, 0.6165], ["Ga", 0.3319, 0.6649, 0.6166], ["Ga", 0.3326, 0.1664, 0.6152], ["Ga", 0.4973, 0.496, 0.6135], ["Ga", 0.6628, 0.8297, 0.616], ["Ga", 0.4968, 0.9932, 0.6131], ["Ga", 0.6669, 0.3305, 0.6148], ["Ga", 0.8341, 0.6649, 0.614], ["Ga", 0.8276, 0.1614, 0.6168], ["N", 0.1657, 0.6674, 0.603], ["N", 0.3314, 0.0, 0.6015], ["N", 0.1627, 0.1645, 0.604], ["N", 0.3314, 0.4985, 0.6017], ["N", 0.4978, 0.8278, 0.6008], ["N", 0.5002, 0.3306, 0.6013], ["N", 0.6657, 0.6642, 0.6016], ["N", 0.8306, 0.9962, 0.6029], ["N", 0.6623, 0.1625, 0.6014], ["N", 0.8342, 0.4973, 0.6016], ["N", 0.9998, 0.831, 0.6016], ["N", 0.995, 0.3303, 0.6029], ["Ga", 0.1665, 0.6671, 0.5598], ["Ga", 0.3326, 0.9998, 0.5589], ["Ga", 0.1654, 0.166, 0.5601], ["Ga", 0.3327, 0.5001, 0.559], ["Ga", 0.4998, 0.832, 0.5586], ["Ga", 0.5002, 0.3327, 0.5586], ["Ga", 0.6669, 0.6669, 0.5588], ["Ga", 0.8334, 0.9994, 0.5599], ["Ga", 0.6666, 0.1662, 0.5588], ["Ga", 0.8341, 0.4998, 0.559], ["Ga", 0.0006, 0.8337, 0.5592], ["Ga", 0.999, 0.333, 0.5597], ["N", 0.0, 0.5, 0.5452], ["N", 0.1667, 0.8333, 0.5452], ["N", 0.0, 0.0, 0.5452], ["N", 0.1667, 0.3333, 0.5452], ["N", 0.3333, 0.6667, 0.5452], ["N", 0.3333, 0.1667, 0.5452], ["N", 0.5, 0.5, 0.5452], ["N", 0.6667, 0.8333, 0.5452], ["N", 0.5, 0.0, 0.5452], ["N", 0.6667, 0.3333, 0.5452], ["N", 0.8333, 0.6667, 0.5452], ["N", 0.8333, 0.1667, 0.5452], ["Ga", 0.0, 0.5, 0.5022], ["Ga", 0.1667, 0.8333, 0.5022], ["Ga", 0.0, 0.0, 0.5022], ["Ga", 0.1667, 0.3333, 0.5022], ["Ga", 0.3333, 0.6667, 0.5022], ["Ga", 0.3333, 0.1667, 0.5022], ["Ga", 0.5, 0.5, 0.5022], ["Ga", 0.6667, 0.8333, 0.5022], ["Ga", 0.5, 0.0, 0.5022], ["Ga", 0.6667, 0.3333, 0.5022], ["Ga", 0.8333, 0.6667, 0.5022], ["Ga", 0.8333, 0.1667, 0.5022], ["N", 0.1667, 0.6667, 0.4881], ["N", 0.3333, 1.0, 0.4881], ["N", 0.1667, 0.1667, 0.4881], ["N", 0.3333, 0.5, 0.4881], ["N", 0.5, 0.8333, 0.4881], ["N", 0.5, 0.3333, 0.4881], ["N", 0.6667, 0.6667, 0.4881], ["N", 0.8333, 1.0, 0.4881], ["N", 0.6667, 0.1667, 0.4881], ["N", 0.8333, 0.5, 0.4881], ["N", 0.0, 0.8333, 0.4881], ["N", 1.0, 0.3333, 0.4881], ["Ga", 0.1667, 0.6667, 0.4451], ["Ga", 0.3333, 1.0, 0.4451], ["Ga", 0.1667, 0.1667, 0.4451], ["Ga", 0.3333, 0.5, 0.4451], ["Ga", 0.5, 0.8333, 0.4451], ["Ga", 0.5, 0.3333, 0.4451], ["Ga", 0.6667, 0.6667, 0.4451], ["Ga", 0.8333, 1.0, 0.4451], ["Ga", 0.6667, 0.1667, 0.4451], ["Ga", 0.8333, 0.5, 0.4451], ["Ga", 0.0, 0.8333, 0.4451], ["Ga", 1.0, 0.3333, 0.4451], ["N", 0.0, 0.5, 0.4311], ["N", 0.1667, 0.8333, 0.4311], ["N", 0.0, 0.0, 0.4311], ["N", 0.1667, 0.3333, 0.4311], ["N", 0.3333, 0.6667, 0.4311], ["N", 0.3333, 0.1667, 0.4311], ["N", 0.5, 0.5, 0.4311], ["N", 0.6667, 0.8333, 0.4311], ["N", 0.5, 0.0, 0.4311], ["N", 0.6667, 0.3333, 0.4311], ["N", 0.8333, 0.6667, 0.4311], ["N", 0.8333, 0.1667, 0.4311], ["Ga", 0.0, 0.5, 0.3881], ["Ga", 0.1667, 0.8333, 0.3881], ["Ga", 0.0, 0.0, 0.3881], ["Ga", 0.1667, 0.3333, 0.3881], ["Ga", 0.3333, 0.6667, 0.3881], ["Ga", 0.3333, 0.1667, 0.3881], ["Ga", 0.5, 0.5, 0.3881], ["Ga", 0.6667, 0.8333, 0.3881], ["Ga", 0.5, 0.0, 0.3881], ["Ga", 0.6667, 0.3333, 0.3881], ["Ga", 0.8333, 0.6667, 0.3881], ["Ga", 0.8333, 0.1667, 0.3881], ["N", 0.1667, 0.6667, 0.374], ["N", 0.3333, 1.0, 0.374], ["N", 0.1667, 0.1667, 0.374], ["N", 0.3333, 0.5, 0.374], ["N", 0.5, 0.8333, 0.374], ["N", 0.5, 0.3333, 0.374], ["N", 0.6667, 0.6667, 0.374], ["N", 0.8333, 1.0, 0.374], ["N", 0.6667, 0.1667, 0.374], ["N", 0.8333, 0.5, 0.374], ["N", 0.0, 0.8333, 0.374], ["N", 1.0, 0.3333, 0.374], ["H", 0.3333, 1.0, 0.3516], ["H", 0.1667, 0.1667, 0.3516], ["H", 0.3333, 0.5, 0.3516], ["H", 0.5, 0.8333, 0.3516], ["H", 0.6667, 0.6667, 0.3516], ["H", 0.6667, 0.1667, 0.3516], ["H", 0.8333, 0.5, 0.3516], ["H", 0.0, 0.8333, 0.3516], ["H", 1.0, 0.3333, 0.3516], ["Ga", 0.9957, 0.4943, 0.0025], ["Ga", 0.1636, 0.8271, 0.9983], ["Ga", 0.9971, 0.9986, 0.0014], ["Ga", 0.163, 0.3299, 0.0026], ["Ga", 0.3277, 0.666, 0.0011], ["Ga", 0.3244, 0.1674, 0.995], ["Ga", 0.5002, 0.4982, 0.0025], ["Ga", 0.6695, 0.826, 0.9979], ["Ga", 0.5023, 0.9992, 0.0039], ["Ga", 0.666, 0.3292, 0.9989], ["Ga", 0.8332, 0.6631, 0.0021], ["Ga", 0.8364, 0.1628, 0.0004], ["N", 0.1635, 0.6645, 0.0153], ["N", 0.3326, 0.0002, 0.0105], ["N", 0.1664, 0.1647, 0.0151], ["N", 0.3309, 0.5003, 0.015], ["N", 0.5018, 0.8307, 0.0123], ["N", 0.4956, 0.3259, 0.0123], ["N", 0.6671, 0.6643, 0.0152], ["N", 0.8269, 0.9933, 0.0149], ["N", 0.6679, 0.1635, 0.0144], ["N", 0.8272, 0.4935, 0.0154], ["N", 0.0023, 0.8331, 0.014], ["N", 0.9973, 0.3291, 0.0155], ["Ga", 0.1663, 0.6667, 0.0576], ["Ga", 0.3319, 0.0006, 0.0561], ["Ga", 0.1673, 0.1664, 0.0572], ["Ga", 0.3328, 0.5, 0.0575], ["Ga", 0.5012, 0.8323, 0.0569], ["Ga", 0.499, 0.3312, 0.0561], ["Ga", 0.6671, 0.6671, 0.0575], ["Ga", 0.8323, 0.999, 0.0571], ["Ga", 0.6682, 0.1675, 0.0574], ["Ga", 0.832, 0.4989, 0.0576], ["Ga", 0.0007, 0.8337, 0.0569], ["Ga", 0.9997, 0.3326, 0.0578], ["N", 0.0, 0.5, 0.0711], ["N", 0.1667, 0.8333, 0.0711], ["N", 0.0, 0.0, 0.0711], ["N", 0.1667, 0.3333, 0.0711], ["N", 0.3333, 0.6667, 0.0711], ["N", 0.3333, 0.1667, 0.0711], ["N", 0.5, 0.5, 0.0711], ["N", 0.6667, 0.8333, 0.0711], ["N", 0.5, 0.0, 0.0711], ["N", 0.6667, 0.3333, 0.0711], ["N", 0.8333, 0.6667, 0.0711], ["N", 0.8333, 0.1667, 0.0711], ["Ga", 0.0, 0.5, 0.1141], ["Ga", 0.1667, 0.8333, 0.1141], ["Ga", 0.0, 0.0, 0.1141], ["Ga", 0.1667, 0.3333, 0.1141], ["Ga", 0.3333, 0.6667, 0.1141], ["Ga", 0.3333, 0.1667, 0.1141], ["Ga", 0.5, 0.5, 0.1141], ["Ga", 0.6667, 0.8333, 0.1141], ["Ga", 0.5, 0.0, 0.1141], ["Ga", 0.6667, 0.3333, 0.1141], ["Ga", 0.8333, 0.6667, 0.1141], ["Ga", 0.8333, 0.1667, 0.1141], ["N", 0.1667, 0.6667, 0.1282], ["N", 0.3333, 1.0, 0.1282], ["N", 0.1667, 0.1667, 0.1282], ["N", 0.3333, 0.5, 0.1282], ["N", 0.5, 0.8333, 0.1282], ["N", 0.5, 0.3333, 0.1282], ["N", 0.6667, 0.6667, 0.1282], ["N", 0.8333, 1.0, 0.1282], ["N", 0.6667, 0.1667, 0.1282], ["N", 0.8333, 0.5, 0.1282], ["N", 0.0, 0.8333, 0.1282], ["N", 1.0, 0.3333, 0.1282], ["Ga", 0.1667, 0.6667, 0.1711], ["Ga", 0.3333, 1.0, 0.1711], ["Ga", 0.1667, 0.1667, 0.1711], ["Ga", 0.3333, 0.5, 0.1711], ["Ga", 0.5, 0.8333, 0.1711], ["Ga", 0.5, 0.3333, 0.1711], ["Ga", 0.6667, 0.6667, 0.1711], ["Ga", 0.8333, 1.0, 0.1711], ["Ga", 0.6667, 0.1667, 0.1711], ["Ga", 0.8333, 0.5, 0.1711], ["Ga", 0.0, 0.8333, 0.1711], ["Ga", 1.0, 0.3333, 0.1711], ["N", 0.0, 0.5, 0.1852], ["N", 0.1667, 0.8333, 0.1852], ["N", 0.0, 0.0, 0.1852], ["N", 0.1667, 0.3333, 0.1852], ["N", 0.3333, 0.6667, 0.1852], ["N", 0.3333, 0.1667, 0.1852], ["N", 0.5, 0.5, 0.1852], ["N", 0.6667, 0.8333, 0.1852], ["N", 0.5, 0.0, 0.1852], ["N", 0.6667, 0.3333, 0.1852], ["N", 0.8333, 0.6667, 0.1852], ["N", 0.8333, 0.1667, 0.1852], ["Ga", 0.0, 0.5, 0.2282], ["Ga", 0.1667, 0.8333, 0.2282], ["Ga", 0.0, 0.0, 0.2282], ["Ga", 0.1667, 0.3333, 0.2282], ["Ga", 0.3333, 0.6667, 0.2282], ["Ga", 0.3333, 0.1667, 0.2282], ["Ga", 0.5, 0.5, 0.2282], ["Ga", 0.6667, 0.8333, 0.2282], ["Ga", 0.5, 0.0, 0.2282], ["Ga", 0.6667, 0.3333, 0.2282], ["Ga", 0.8333, 0.6667, 0.2282], ["Ga", 0.8333, 0.1667, 0.2282], ["N", 0.1667, 0.6667, 0.2422], ["N", 0.3333, 1.0, 0.2422], ["N", 0.1667, 0.1667, 0.2422], ["N", 0.3333, 0.5, 0.2422], ["N", 0.5, 0.8333, 0.2422], ["N", 0.5, 0.3333, 0.2422], ["N", 0.6667, 0.6667, 0.2422], ["N", 0.8333, 1.0, 0.2422], ["N", 0.6667, 0.1667, 0.2422], ["N", 0.8333, 0.5, 0.2422], ["N", 0.0, 0.8333, 0.2422], ["N", 1.0, 0.3333, 0.2422], ["H", 0.3333, 1.0, 0.2646], ["H", 0.1667, 0.1667, 0.2646], ["H", 0.3333, 0.5, 0.2646], ["H", 0.5, 0.8333, 0.2646], ["H", 0.6667, 0.6667, 0.2646], ["H", 0.6667, 0.1667, 0.2646], ["H", 0.8333, 0.5, 0.2646], ["H", 0.0, 0.8333, 0.2646], ["H", 1.0, 0.3333, 0.2646], ["O", 0.499, 0.5381, 0.7557], ["Ti", 0.9282, 0.2993, 0.737], ["O", 0.0332, 0.4726, 0.7606], ["O", 0.6178, 0.8629, 0.7524], ["O", 0.9874, 0.0041, 0.8693], ["Ti", 0.8117, 0.5302, 0.8742], ["O", 0.3179, 0.6594, 0.9599], ["Be", 0.1171, 0.176, 0.9493], ["O", 0.7536, 0.4475, 0.8034], ["O", 0.8493, 0.1675, 0.9599], ["Be", 0.4672, 0.8074, 0.6694], ["O", 0.0359, 0.6208, 0.8061], ["O", 0.8487, 0.6566, 0.9622], ["O", 0.0073, 0.5173, 0.6587], ["Be", 0.4596, 0.9698, 0.7195], ["Be", 0.036, 0.8744, 0.672], ["Ti", 0.5433, 0.9342, 0.9028], ["O", 0.9163, 0.1869, 0.8611], ["O", 0.4145, 0.4477, 0.8658], ["Be", 0.4978, 0.8761, 0.7706], ["O", 0.4913, 0.5199, 0.9631], ["O", 0.5005, 0.0142, 0.754], ["Ti", 0.5078, 0.2162, 0.881], ["Ti", 0.7265, 0.2035, 0.936], ["O", 0.0416, 0.1572, 0.9166], ["O", 0.5033, 0.4765, 0.6547], ["Be", 0.1132, 0.5727, 0.8831], ["Ti", 0.5939, 0.1988, 0.7681], ["Ti", 0.7618, 0.6934, 0.9301], ["O", 0.173, 0.3791, 0.6558], ["Ti", 0.7216, 0.1772, 0.6876], ["O", 0.3791, 0.8603, 0.9179], ["Ti", 0.9989, 0.6261, 0.9412], ["O", 0.9782, 0.553, 0.8644], ["Be", 0.6109, 0.3665, 0.8201], ["O", 0.4044, 0.3447, 0.7039], ["O", 0.6284, 0.9953, 0.9414], ["O", 0.4575, 0.9435, 0.6527], ["O", 0.0126, 0.7954, 0.7019], ["O", 0.6989, 0.336, 0.6554], ["O", 0.7871, 0.1363, 0.6559], ["O", 0.547, 0.3115, 0.7502], ["O", 0.6865, 0.6842, 0.7955], ["O", 0.706, 0.5137, 0.7013], ["O", 0.9904, 0.0407, 0.9634], ["O", 0.8678, 0.3172, 0.9106], ["Ti", 0.3511, 0.5787, 0.8724], ["Ti", 0.9947, 0.2755, 0.8927], ["Be", 0.4721, 0.4505, 0.8986], ["O", 0.5343, 0.1102, 0.6971], ["Ti", 0.4914, 0.7144, 0.7293], ["O", 0.9804, 0.8599, 0.81], ["Ti", 0.5731, 0.8246, 0.8401], ["O", 0.2423, 0.6718, 0.8589], ["Be", 0.4705, 0.4983, 0.8353], ["O", 0.8699, 0.8636, 0.7386], ["O", 0.5266, 0.9016, 0.8057], ["O", 0.1487, 0.4462, 0.8826], ["O", 0.1438, 0.6581, 0.7108], ["O", 0.804, 0.6624, 0.8548], ["O", 0.157, 0.7842, 0.9588], ["O", 0.7822, 0.2933, 0.7635], ["Be", 0.2172, 0.9793, 0.8753], ["Ti", 0.8208, 0.9962, 0.7477], ["O", 0.8335, 0.9635, 0.7848], ["O", 0.7752, 0.1112, 0.7185], ["Ti", 0.8202, 0.9916, 0.9379], ["O", 0.2687, 0.163, 0.9561], ["O", 0.1772, 0.8831, 0.657], ["O", 0.3268, 0.6701, 0.6575], ["O", 0.7655, 0.0031, 0.8995], ["Be", 0.2994, 0.153, 0.9234], ["O", 0.2987, 0.9327, 0.7085], ["Ti", 0.5432, 0.4475, 0.7272], ["O", 0.2787, 0.8763, 0.8171], ["Ti", 0.8981, 0.5182, 0.78], ["O", 0.3667, 0.1822, 0.6565], ["O", 0.5846, 0.1369, 0.9034], ["O", 0.0964, 0.8433, 0.8601], ["Ti", 0.4515, 0.0028, 0.8264], ["O", 0.5397, 0.1826, 0.8081], ["O", 0.1333, 0.6364, 0.9153], ["Be", 0.5607, 0.5428, 0.7869], ["O", 0.3707, 0.5108, 0.9118], ["O", 0.7099, 0.8158, 0.9578], ["O", 0.1904, 0.0317, 0.9043], ["O", 0.3213, 0.568, 0.7111], ["O", 0.9728, 0.4843, 0.9631], ["O", 0.0783, 0.3981, 0.7115], ["Ti", 0.9275, 0.8486, 0.8472], ["O", 0.7553, 0.8893, 0.8456], ["Be", 0.4164, 0.3295, 0.6716], ["Ti", 0.3341, 0.5052, 0.9491], ["O", 0.6088, 0.7759, 0.6553], ["O", 0.4504, 0.6321, 0.8331], ["O", 0.5049, 0.756, 0.882], ["O", 0.3693, 0.0709, 0.8603], ["Ti", 0.6498, 0.6414, 0.6711], ["O", 0.6409, 0.3604, 0.8584], ["O", 0.8887, 0.8698, 0.9174], ["O", 0.9713, 0.9483, 0.6572], ["Ti", 0.3659, 0.0205, 0.6733], ["O", 0.541, 0.9683, 0.8578], ["O", 0.872, 0.609, 0.9112], ["O", 0.3565, 0.7192, 0.7574], ["O", 0.5142, 0.4315, 0.812], ["O", 0.4873, 0.8462, 0.7034], ["O", 0.9734, 0.1807, 0.752], ["Ti", 0.8476, 0.8018, 0.7812], ["O", 0.4283, 0.2817, 0.9067], ["O", 0.8302, 0.3574, 0.7037], ["O", 0.1764, 0.3379, 0.9616], ["O", 0.6035, 0.6615, 0.7073], ["O", 0.8111, 0.6409, 0.6547], ["O", 0.8938, 0.6641, 0.7576], ["Be", 0.036, 0.0122, 0.9025], ["Ti", 0.8222, 0.4807, 0.6772], ["Be", 0.9215, 0.7611, 0.7293], ["O", 0.6285, 0.5675, 0.9068], ["Be", 0.1532, 0.7976, 0.7049], ["O", 0.6608, 0.2853, 0.9599], ["Ti", 0.1369, 0.724, 0.8368], ["Be", 0.2591, 0.7455, 0.937], ["Ti", 0.1742, 0.509, 0.6785], ["Ti", 0.1957, 0.5791, 0.738], ["Be", 0.8486, 0.0245, 0.8677]]}, "structure_after_r2scan": {"lattice_angstrom": [[9.567, 5.524, 0.0], [-9.567, 5.524, 0.0], [0.0, 0.0, 45.528]], "sites_fractional": [["Ga", 0.0034, 0.5031, 0.6175], ["Ga", 0.1692, 0.8397, 0.6174], ["Ga", 0.9983, 0.9974, 0.6192], ["Ga", 0.1669, 0.3377, 0.6169], ["Ga", 0.3361, 0.6684, 0.6172], ["Ga", 0.3362, 0.171, 0.6153], ["Ga", 0.5018, 0.5003, 0.6136], ["Ga", 0.6699, 0.8325, 0.6153], ["Ga", 0.4987, 0.9959, 0.6138], ["Ga", 0.6705, 0.3342, 0.6153], ["Ga", 0.8371, 0.6673, 0.6137], ["Ga", 0.8303, 0.1644, 0.6172], ["N", 0.1699, 0.6715, 0.6034], ["N", 0.3344, 0.0036, 0.6016], ["N", 0.1666, 0.1691, 0.604], ["N", 0.3352, 0.5025, 0.602], ["N", 0.5021, 0.8313, 0.6016], ["N", 0.504, 0.3341, 0.6013], ["N", 0.6693, 0.6658, 0.6006], ["N", 0.8351, 0.0011, 0.6027], ["N", 0.6644, 0.165, 0.6019], ["N", 0.8374, 0.4995, 0.6015], ["N", 0.0031, 0.8347, 0.6017], ["N", 0.9978, 0.3334, 0.6031], ["Ga", 0.1669, 0.6677, 0.5601], ["Ga", 0.3328, 0.0002, 0.559], ["Ga", 0.1658, 0.1667, 0.5602], ["Ga", 0.3332, 0.5006, 0.5593], ["Ga", 0.5001, 0.8323, 0.559], ["Ga", 0.5008, 0.3332, 0.5587], ["Ga", 0.6672, 0.6668, 0.5585], ["Ga", 0.8342, 0.0004, 0.5599], ["Ga", 0.6667, 0.1666, 0.5592], ["Ga", 0.8344, 0.5, 0.559], ["Ga", 0.001, 0.8342, 0.5594], ["Ga", 0.9993, 0.3334, 0.56], ["N", 0.0, 0.5, 0.5452], ["N", 0.1667, 0.8333, 0.5452], ["N", 0.0, 0.0, 0.5452], ["N", 0.1667, 0.3333, 0.5452], ["N", 0.3333, 0.6667, 0.5452], ["N", 0.3333, 0.1667, 0.5452], ["N", 0.5, 0.5, 0.5452], ["N", 0.6667, 0.8333, 0.5452], ["N", 0.5, 0.0, 0.5452], ["N", 0.6667, 0.3333, 0.5452], ["N", 0.8333, 0.6667, 0.5452], ["N", 0.8333, 0.1667, 0.5452], ["Ga", 0.0, 0.5, 0.5022], ["Ga", 0.1667, 0.8333, 0.5022], ["Ga", 0.0, 0.0, 0.5022], ["Ga", 0.1667, 0.3333, 0.5022], ["Ga", 0.3333, 0.6667, 0.5022], ["Ga", 0.3333, 0.1667, 0.5022], ["Ga", 0.5, 0.5, 0.5022], ["Ga", 0.6667, 0.8333, 0.5022], ["Ga", 0.5, 0.0, 0.5022], ["Ga", 0.6667, 0.3333, 0.5022], ["Ga", 0.8333, 0.6667, 0.5022], ["Ga", 0.8333, 0.1667, 0.5022], ["N", 0.1667, 0.6667, 0.4881], ["N", 0.3333, 1.0, 0.4881], ["N", 0.1667, 0.1667, 0.4881], ["N", 0.3333, 0.5, 0.4881], ["N", 0.5, 0.8333, 0.4881], ["N", 0.5, 0.3333, 0.4881], ["N", 0.6667, 0.6667, 0.4881], ["N", 0.8333, 1.0, 0.4881], ["N", 0.6667, 0.1667, 0.4881], ["N", 0.8333, 0.5, 0.4881], ["N", 0.0, 0.8333, 0.4881], ["N", 1.0, 0.3333, 0.4881], ["Ga", 0.1667, 0.6667, 0.4451], ["Ga", 0.3333, 1.0, 0.4451], ["Ga", 0.1667, 0.1667, 0.4451], ["Ga", 0.3333, 0.5, 0.4451], ["Ga", 0.5, 0.8333, 0.4451], ["Ga", 0.5, 0.3333, 0.4451], ["Ga", 0.6667, 0.6667, 0.4451], ["Ga", 0.8333, 1.0, 0.4451], ["Ga", 0.6667, 0.1667, 0.4451], ["Ga", 0.8333, 0.5, 0.4451], ["Ga", 0.0, 0.8333, 0.4451], ["Ga", 1.0, 0.3333, 0.4451], ["N", 0.0, 0.5, 0.4311], ["N", 0.1667, 0.8333, 0.4311], ["N", 0.0, 0.0, 0.4311], ["N", 0.1667, 0.3333, 0.4311], ["N", 0.3333, 0.6667, 0.4311], ["N", 0.3333, 0.1667, 0.4311], ["N", 0.5, 0.5, 0.4311], ["N", 0.6667, 0.8333, 0.4311], ["N", 0.5, 0.0, 0.4311], ["N", 0.6667, 0.3333, 0.4311], ["N", 0.8333, 0.6667, 0.4311], ["N", 0.8333, 0.1667, 0.4311], ["Ga", 0.0, 0.5, 0.3881], ["Ga", 0.1667, 0.8333, 0.3881], ["Ga", 0.0, 0.0, 0.3881], ["Ga", 0.1667, 0.3333, 0.3881], ["Ga", 0.3333, 0.6667, 0.3881], ["Ga", 0.3333, 0.1667, 0.3881], ["Ga", 0.5, 0.5, 0.3881], ["Ga", 0.6667, 0.8333, 0.3881], ["Ga", 0.5, 0.0, 0.3881], ["Ga", 0.6667, 0.3333, 0.3881], ["Ga", 0.8333, 0.6667, 0.3881], ["Ga", 0.8333, 0.1667, 0.3881], ["N", 0.1667, 0.6667, 0.374], ["N", 0.3333, 1.0, 0.374], ["N", 0.1667, 0.1667, 0.374], ["N", 0.3333, 0.5, 0.374], ["N", 0.5, 0.8333, 0.374], ["N", 0.5, 0.3333, 0.374], ["N", 0.6667, 0.6667, 0.374], ["N", 0.8333, 1.0, 0.374], ["N", 0.6667, 0.1667, 0.374], ["N", 0.8333, 0.5, 0.374], ["N", 0.0, 0.8333, 0.374], ["N", 1.0, 0.3333, 0.374], ["H", 0.3333, 1.0, 0.3516], ["H", 0.1667, 0.1667, 0.3516], ["H", 0.3333, 0.5, 0.3516], ["H", 0.5, 0.8333, 0.3516], ["H", 0.6667, 0.6667, 0.3516], ["H", 0.6667, 0.1667, 0.3516], ["H", 0.8333, 0.5, 0.3516], ["H", 0.0, 0.8333, 0.3516], ["H", 1.0, 0.3333, 0.3516], ["Ga", 0.996, 0.4968, 0.0022], ["Ga", 0.1632, 0.8289, 0.9979], ["Ga", 0.9978, 0.0019, 0.001], ["Ga", 0.1636, 0.3329, 0.0025], ["Ga", 0.3283, 0.669, 0.001], ["Ga", 0.3245, 0.1701, 0.9948], ["Ga", 0.4995, 0.5005, 0.0021], ["Ga", 0.6706, 0.8291, 0.9979], ["Ga", 0.5038, 0.0017, 0.0029], ["Ga", 0.6661, 0.332, 0.9989], ["Ga", 0.834, 0.6656, 0.0015], ["Ga", 0.8364, 0.1654, 0.0002], ["N", 0.1636, 0.6668, 0.0152], ["N", 0.3332, 0.002, 0.0102], ["N", 0.1669, 0.1675, 0.0151], ["N", 0.3313, 0.5032, 0.0151], ["N", 0.5027, 0.8332, 0.0124], ["N", 0.4959, 0.3287, 0.0123], ["N", 0.6677, 0.6664, 0.0148], ["N", 0.8277, 0.9963, 0.0149], ["N", 0.6684, 0.1661, 0.0142], ["N", 0.8281, 0.4964, 0.0152], ["N", 0.0026, 0.836, 0.0137], ["N", 0.9976, 0.3316, 0.0154], ["Ga", 0.1661, 0.6668, 0.0574], ["Ga", 0.332, 0.0008, 0.0558], ["Ga", 0.1672, 0.1667, 0.0571], ["Ga", 0.3327, 0.5003, 0.0575], ["Ga", 0.5013, 0.8328, 0.0567], ["Ga", 0.4989, 0.3316, 0.0559], ["Ga", 0.6673, 0.6673, 0.0572], ["Ga", 0.8324, 0.9994, 0.057], ["Ga", 0.6681, 0.1676, 0.0572], ["Ga", 0.8321, 0.4993, 0.0574], ["Ga", 0.0007, 0.834, 0.0566], ["Ga", 0.9997, 0.333, 0.0576], ["N", 0.0, 0.5, 0.0711], ["N", 0.1667, 0.8333, 0.0711], ["N", 0.0, 0.0, 0.0711], ["N", 0.1667, 0.3333, 0.0711], ["N", 0.3333, 0.6667, 0.0711], ["N", 0.3333, 0.1667, 0.0711], ["N", 0.5, 0.5, 0.0711], ["N", 0.6667, 0.8333, 0.0711], ["N", 0.5, 0.0, 0.0711], ["N", 0.6667, 0.3333, 0.0711], ["N", 0.8333, 0.6667, 0.0711], ["N", 0.8333, 0.1667, 0.0711], ["Ga", 0.0, 0.5, 0.1141], ["Ga", 0.1667, 0.8333, 0.1141], ["Ga", 0.0, 0.0, 0.1141], ["Ga", 0.1667, 0.3333, 0.1141], ["Ga", 0.3333, 0.6667, 0.1141], ["Ga", 0.3333, 0.1667, 0.1141], ["Ga", 0.5, 0.5, 0.1141], ["Ga", 0.6667, 0.8333, 0.1141], ["Ga", 0.5, 0.0, 0.1141], ["Ga", 0.6667, 0.3333, 0.1141], ["Ga", 0.8333, 0.6667, 0.1141], ["Ga", 0.8333, 0.1667, 0.1141], ["N", 0.1667, 0.6667, 0.1282], ["N", 0.3333, 1.0, 0.1282], ["N", 0.1667, 0.1667, 0.1282], ["N", 0.3333, 0.5, 0.1282], ["N", 0.5, 0.8333, 0.1282], ["N", 0.5, 0.3333, 0.1282], ["N", 0.6667, 0.6667, 0.1282], ["N", 0.8333, 1.0, 0.1282], ["N", 0.6667, 0.1667, 0.1282], ["N", 0.8333, 0.5, 0.1282], ["N", 0.0, 0.8333, 0.1282], ["N", 1.0, 0.3333, 0.1282], ["Ga", 0.1667, 0.6667, 0.1711], ["Ga", 0.3333, 1.0, 0.1711], ["Ga", 0.1667, 0.1667, 0.1711], ["Ga", 0.3333, 0.5, 0.1711], ["Ga", 0.5, 0.8333, 0.1711], ["Ga", 0.5, 0.3333, 0.1711], ["Ga", 0.6667, 0.6667, 0.1711], ["Ga", 0.8333, 1.0, 0.1711], ["Ga", 0.6667, 0.1667, 0.1711], ["Ga", 0.8333, 0.5, 0.1711], ["Ga", 0.0, 0.8333, 0.1711], ["Ga", 1.0, 0.3333, 0.1711], ["N", 0.0, 0.5, 0.1852], ["N", 0.1667, 0.8333, 0.1852], ["N", 0.0, 0.0, 0.1852], ["N", 0.1667, 0.3333, 0.1852], ["N", 0.3333, 0.6667, 0.1852], ["N", 0.3333, 0.1667, 0.1852], ["N", 0.5, 0.5, 0.1852], ["N", 0.6667, 0.8333, 0.1852], ["N", 0.5, 0.0, 0.1852], ["N", 0.6667, 0.3333, 0.1852], ["N", 0.8333, 0.6667, 0.1852], ["N", 0.8333, 0.1667, 0.1852], ["Ga", 0.0, 0.5, 0.2282], ["Ga", 0.1667, 0.8333, 0.2282], ["Ga", 0.0, 0.0, 0.2282], ["Ga", 0.1667, 0.3333, 0.2282], ["Ga", 0.3333, 0.6667, 0.2282], ["Ga", 0.3333, 0.1667, 0.2282], ["Ga", 0.5, 0.5, 0.2282], ["Ga", 0.6667, 0.8333, 0.2282], ["Ga", 0.5, 0.0, 0.2282], ["Ga", 0.6667, 0.3333, 0.2282], ["Ga", 0.8333, 0.6667, 0.2282], ["Ga", 0.8333, 0.1667, 0.2282], ["N", 0.1667, 0.6667, 0.2422], ["N", 0.3333, 1.0, 0.2422], ["N", 0.1667, 0.1667, 0.2422], ["N", 0.3333, 0.5, 0.2422], ["N", 0.5, 0.8333, 0.2422], ["N", 0.5, 0.3333, 0.2422], ["N", 0.6667, 0.6667, 0.2422], ["N", 0.8333, 1.0, 0.2422], ["N", 0.6667, 0.1667, 0.2422], ["N", 0.8333, 0.5, 0.2422], ["N", 0.0, 0.8333, 0.2422], ["N", 1.0, 0.3333, 0.2422], ["H", 0.3333, 1.0, 0.2646], ["H", 0.1667, 0.1667, 0.2646], ["H", 0.3333, 0.5, 0.2646], ["H", 0.5, 0.8333, 0.2646], ["H", 0.6667, 0.6667, 0.2646], ["H", 0.6667, 0.1667, 0.2646], ["H", 0.8333, 0.5, 0.2646], ["H", 0.0, 0.8333, 0.2646], ["H", 1.0, 0.3333, 0.2646], ["O", 0.5058, 0.5532, 0.7563], ["Ti", 0.9353, 0.31, 0.7375], ["O", 0.0403, 0.4851, 0.76], ["O", 0.6235, 0.8742, 0.7527], ["O", 0.9894, 0.02, 0.8691], ["Ti", 0.8199, 0.5417, 0.8726], ["O", 0.3164, 0.6651, 0.96], ["Be", 0.1154, 0.1836, 0.9493], ["O", 0.7665, 0.4647, 0.8049], ["O", 0.8492, 0.1726, 0.9599], ["Be", 0.44, 0.8193, 0.6724], ["O", 0.05, 0.6377, 0.8053], ["O", 0.8518, 0.6624, 0.9618], ["O", 0.0114, 0.5211, 0.6588], ["Be", 0.4639, 0.9827, 0.7202], ["Be", 0.0428, 0.8855, 0.6723], ["Ti", 0.5419, 0.942, 0.9029], ["O", 0.9106, 0.1975, 0.8614], ["O", 0.4221, 0.4608, 0.8659], ["Be", 0.5046, 0.8911, 0.7707], ["O", 0.4856, 0.5227, 0.963], ["O", 0.5077, 0.029, 0.7542], ["Ti", 0.5131, 0.2315, 0.8816], ["Ti", 0.7275, 0.2109, 0.9358], ["O", 0.0418, 0.1689, 0.9166], ["O", 0.5128, 0.4848, 0.6544], ["Be", 0.1196, 0.5869, 0.8816], ["Ti", 0.6044, 0.2138, 0.7684], ["Ti", 0.767, 0.7045, 0.9296], ["O", 0.1783, 0.3873, 0.6558], ["Ti", 0.7276, 0.1876, 0.6882], ["O", 0.3772, 0.8683, 0.9181], ["Ti", 0.9972, 0.6275, 0.9405], ["O", 0.9879, 0.5709, 0.8628], ["Be", 0.6191, 0.3792, 0.8201], ["O", 0.4182, 0.3561, 0.7042], ["O", 0.6262, 0.0026, 0.9421], ["O", 0.4533, 0.9507, 0.6535], ["O", 0.018, 0.8057, 0.7022], ["O", 0.7032, 0.3453, 0.656], ["O", 0.7903, 0.1445, 0.6563], ["O", 0.5672, 0.3344, 0.7508], ["O", 0.6949, 0.6974, 0.7955], ["O", 0.7207, 0.5328, 0.7023], ["O", 0.9913, 0.0478, 0.9634], ["O", 0.8701, 0.3273, 0.9108], ["Ti", 0.3533, 0.5888, 0.8716], ["Ti", 0.9966, 0.288, 0.8922], ["Be", 0.4733, 0.464, 0.8991], ["O", 0.5387, 0.1204, 0.6971], ["Ti", 0.4998, 0.7234, 0.7305], ["O", 0.9877, 0.8693, 0.8106], ["Ti", 0.5748, 0.8367, 0.8402], ["O", 0.2501, 0.6901, 0.8585], ["Be", 0.4772, 0.5107, 0.8353], ["O", 0.8754, 0.8737, 0.7386], ["O", 0.5333, 0.9175, 0.8059], ["O", 0.1497, 0.4572, 0.8799], ["O", 0.1538, 0.6706, 0.7101], ["O", 0.8077, 0.6776, 0.8559], ["O", 0.1538, 0.7861, 0.9584], ["O", 0.7924, 0.3048, 0.7649], ["Be", 0.2232, 0.9981, 0.875], ["Ti", 0.8291, 0.0081, 0.7481], ["O", 0.8432, 0.9756, 0.7852], ["O", 0.7799, 0.1217, 0.7193], ["Ti", 0.8201, 0.9989, 0.9379], ["O", 0.2698, 0.172, 0.9562], ["O", 0.1827, 0.8926, 0.6574], ["O", 0.3322, 0.6773, 0.6582], ["O", 0.7632, 0.0117, 0.8998], ["Be", 0.3038, 0.168, 0.9236], ["O", 0.3012, 0.947, 0.7096], ["Ti", 0.5543, 0.4649, 0.7275], ["O", 0.2854, 0.8974, 0.817], ["Ti", 0.9077, 0.531, 0.7806], ["O", 0.3715, 0.1936, 0.6565], ["O", 0.5854, 0.1459, 0.9038], ["O", 0.1031, 0.8613, 0.8605], ["Ti", 0.4593, 0.0195, 0.8265], ["O", 0.5503, 0.2004, 0.8083], ["O", 0.1337, 0.642, 0.9146], ["Be", 0.5679, 0.5562, 0.7872], ["O", 0.3634, 0.516, 0.9112], ["O", 0.7134, 0.8234, 0.958], ["O", 0.1951, 0.051, 0.9037], ["O", 0.325, 0.5749, 0.7133], ["O", 0.9739, 0.4877, 0.9628], ["O", 0.0817, 0.4036, 0.711], ["Ti", 0.9317, 0.8627, 0.8475], ["O", 0.7566, 0.9014, 0.8457], ["Be", 0.4264, 0.3418, 0.6717], ["Ti", 0.3306, 0.5105, 0.9488], ["O", 0.6446, 0.7834, 0.6544], ["O", 0.4549, 0.6433, 0.8327], ["O", 0.5047, 0.7649, 0.882], ["O", 0.3758, 0.0889, 0.8605], ["Ti", 0.6622, 0.648, 0.6716], ["O", 0.6479, 0.373, 0.8588], ["O", 0.8924, 0.8819, 0.9169], ["O", 0.982, 0.9626, 0.6576], ["Ti", 0.368, 0.0347, 0.6745], ["O", 0.5416, 0.9785, 0.8582], ["O", 0.8664, 0.6086, 0.9106], ["O", 0.3621, 0.7345, 0.7585], ["O", 0.5233, 0.4455, 0.8122], ["O", 0.4847, 0.8557, 0.7047], ["O", 0.9819, 0.1911, 0.752], ["Ti", 0.8564, 0.8129, 0.7813], ["O", 0.4346, 0.2976, 0.9075], ["O", 0.8351, 0.3674, 0.7045], ["O", 0.174, 0.3436, 0.9618], ["O", 0.602, 0.6663, 0.7074], ["O", 0.822, 0.6454, 0.6543], ["O", 0.902, 0.676, 0.7579], ["Be", 0.0399, 0.0289, 0.902], ["Ti", 0.8302, 0.4903, 0.6774], ["Be", 0.9266, 0.7706, 0.7295], ["O", 0.6242, 0.5867, 0.9083], ["Be", 0.1583, 0.8086, 0.7054], ["O", 0.6621, 0.2925, 0.9598], ["Ti", 0.1445, 0.7429, 0.8364], ["Be", 0.2571, 0.7508, 0.9366], ["Ti", 0.1754, 0.5136, 0.6792], ["Ti", 0.2064, 0.597, 0.7388], ["Be", 0.8481, 0.0353, 0.868]]}, "definitions": "The barrier for holes is the channel's valence edge less the insulator's, and that for electrons is the insulator's conduction edge less the channel's. By our own rule, the glass's valence edge passes over one filled level for every 20 anions, which in oxides usually puts it 0.2 to 0.7 eV under the highest, and with nitrogen can put it further. Its conduction edge passes over up to as many empty levels that are spread over fewer than ten atoms.", "run_times": ["r²SCAN and HSE06 on the channel's crystal (4 atoms): 11 s on 16 vCPUs (Intel Xeon).", "melt, quench and vibrations of the glass with PET-MAD, 6 runs (117 atoms): 2,431 to 4,009 s each on 4 vCPUs (AMD EPYC).", "r²SCAN relaxation of the glass in the DFT code, 6 runs (117 atoms): 171 to 417 s each on 16 vCPUs (AMD EPYC).", "levels of the glass in the DFT code, once with HSE06 and twice with dielectric-dependent PBE0, 6 runs (117 atoms): 434 to 1,098 s each on 16 vCPUs (AMD EPYC, Intel Xeon).", "melt and quench of the insulator on the channel with PET-MAD, 10 runs (294 atoms): 985 to 2,356 s each on 16 vCPUs (AMD EPYC, Intel Xeon).", "r²SCAN relaxation of the stack in the DFT code, 10 runs (384 atoms): 344 to 1,113 s each on 16 vCPUs (Intel Xeon)."]}